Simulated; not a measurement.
{"formula": "NaSn2(PO4)3", "space_group": "R-3c", "property": "point defect", "of": {"defect": "Sn on Na's site"}, "method": {"name": "HSE06 supercell at one k-point, with the atoms held where r²SCAN left them after a search in PBEsol, and corrected for its size", "program": "VASP 6.6.1, with our DFT code for the band gap and the permittivities, and pydefect 0.10.1 for the correction"}, "notes": ["Charges from +3 to +1 were calculated, in a supercell of 108 atoms whose images lie 8.9 Å apart. There, at one mean-value k-point, away from Γ, VASP relaxed ten defect structures with PBEsol, and then, with r²SCAN, the best at each charge that the defect held. A relaxation stops, often at its first step in the second functional, once it is predicted to gain under 4 meV more in the first or 8 meV in the second, and that gain is counted. One that runs out of steps may have up to 50 meV left. The size correction (after Kumagai and Oba) uses a static permittivity of 6.2 to 6.7 by axis.", "VASP then ran HSE06 on three of the defect's structures and on the perfect cell, with the atoms held. Those are the states that were stable in r²SCAN or might become so, and the hybrid hasn't tested any other charge. The valence-band top is the perfect cell's highest level, moved by r²SCAN's step from its k-point to the true top, and the gap of 5.4 eV is HSE06's by our DFT code. These values leave out spin–orbit coupling, which hardly changes the ground state's gap.", "Only the nearest neighbours are listed, so longer bonds may be left out.", "The remaining notes are on the crystal's structure and ground state.", "The gap in r²SCAN is typically 20 to 30% too narrow, by our tests."], "caution": "Some of these results are doubtful; see the notes after them.", "values": {"host_band_gap_eV": 5.36, "stable_charges": [3, 2, 1, 0], "further_charges_may_be_stable": true, "transition_levels": [{"charges": "+3/+2", "above_valence_band_eV": 0.47, "below_conduction_band_eV": 4.89}, {"charges": "+2/+1", "above_valence_band_eV": 0.53, "below_conduction_band_eV": 4.83}, {"charges": "+1/0", "above_valence_band_eV": null, "below_conduction_band_eV": null}]}, "structure": {"cell": {"a": 8.673, "c": 22.231}, "sites": [["Na", "6b", 0, 0, 0], ["Sn", "12c", 0, 0, 0.1452], ["P", "18e", 0.2926, 0, 0.25], ["O", "36f", 0.0182, 0.2053, 0.1929], ["O", "36f", 0.0222, 0.1887, 0.9146]], "relaxed_in": "r²SCAN", "starting_structure": "a calculated one from the Materials Project"}, "ground_state": {"method": "r²SCAN", "program": "our DFT code", "energy_above_hull_meV_per_atom": 0, "magnetic_order": "none"}, "notes_on_the_results": {"notes": ["As the Fermi level rises through the gap, the defect's charge goes from +3 to +2, then +1, then 0. (+3/+2) lies 0.47 eV above the valence-band top and 4.89 eV below the conduction-band bottom. (+2/+1) lies 0.53 eV above the valence-band top and 4.83 eV below the conduction-band bottom. (+1/0) isn't settled: at a charge of 0, its electron might trap itself in so polar a crystal, and no distortion that would trap it was calculated. It isn't known whether the defect can turn negative.", "Counting from the valence-band top, the study from r²SCAN's energies, in the same gap, has (+3/+2) at 0.59 eV; (+2/+1) at 0.73 eV; (+1/0) not settled.", "At a charge of +3, it has 6 O at 2.11 to 2.24 Å, where Na had 6 O at 2.45 Å. At a charge of +2, with one unpaired electron and 47% of the atoms' spin on one Sn, it has 6 O at 2.30 to 2.37 Å, where Na had 6 O at 2.45 Å. At a charge of +1, it has 6 O at 2.47 to 2.50 Å, where Na had 6 O at 2.45 Å.", "The charge +2 is stable by only 0.03 eV, which is within this method's error, so it may not be stable at all. In the study in r²SCAN, the last hole at a charge of +3 and +2 is bound hardly more deeply, if at all, than one that traps itself in the perfect crystal, which gains 0.67 eV with its self-interaction avoided. So it may belong or pass to the host, and those charges may not be stable. HSE06 often makes so wide a gap too narrow, by a few tenths of an eV or, in the widest, by over 2 eV, so levels may lie further from one edge or both than is given, and one just inside the true gap may be missed.", "Another form of this crystal is 1 meV per atom lower, so this one may be unstable to a distortion that this supercell can't hold."], "on_the_method": {"known_error": "This sort of defect wasn't checked systematically, but donors' levels deeper than 0.1 eV were 0.3 eV from measured ones on average, and anion vacancies' 0.5 eV."}}, "run_times": {"this_property": ["Our DFT code, r²SCAN single point (36 atoms, 25 k-points): 17 s on 4 vCPUs (Intel Xeon).", "Our DFT code, HSE06 single point (36 atoms, 16 k-points): 93 s on 16 vCPUs (Intel Xeon).", "Our DFT code, r²SCAN single point with band energies (36 atoms, 50 k-points, bands at 4 k-points): 30 s on 16 vCPUs (Intel Xeon).", "Our DFT code, r²SCAN DFPT Γ-point phonons, permittivity and Born charges with their ground state (36 atoms, 25 k-points, further k-points of its own for the field's response): 47 s on 16 vCPUs (AMD EPYC).", "pydefect, finite-size charge corrections, 16 runs: 2 to 4 s each on 4 vCPUs (AMD EPYC), summing to 48 s.", "Its runs, timed or not, include those on the perfect crystal, and the semilocal search for the defect's structures."]}}